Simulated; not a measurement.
{"formula": "Sc8As3Te4Se", "space_group": "R-3m", "property": "relaxed structure and formation energy", "method": {"name": "r²SCAN", "program": "dft", "known_error": "On compounds other than oxides and halides in our tests, it missed measured formation enthalpies by 0.06 eV per atom and volumes by 1.6% on average. Its competing phases and elements may have used any of our builds. Put on one zero, their energies agreed within 0.13 meV per atom in nine of ten, but about one magnetic run in fifty ended in another state."}, "notes": ["A learned potential took the relaxation's first steps, and DFT finished it. No distortion of lower symmetry was looked for, except any that an order of spins or orbitals brings, so the crystal may be unstable against one.", "The values with spin–orbit coupling rest on a further run, with no atom moved. All the others leave it out.", "The hull is built from a list of measured and predicted phases of these elements, in the same method. Most of those were relaxed by a learned potential and then loosely by DFT, which in a few left the potential's cell as it was.", "In our tests the cohesive energies of 22 transition metals missed by 0.4 eV per atom on average, and a compound carries its elements' errors in proportion.", "The states at the Fermi level are averaged over about 0.1 eV.", "A label such as Sc1 counts that element's sites, in the structure's order.", "Our list of phases has no other structure of this formula, so none was compared."], "values": {"formation_energy_eV_per_atom": -1.527, "energy_above_hull_meV_per_atom": 36, "cohesive_energy_eV_per_atom": 4.8, "band_gap_eV": 0.0, "states_at_fermi_level_per_eV_per_atom": 0.45, "unenhanced_sommerfeld_coefficient_mJ_per_K2_per_mol_of_atoms": 1.06, "density_g_per_cm3": 5.31, "volume_Å3_per_atom": 22.93, "magnetic_order": "none", "formation_energy_with_spin_orbit_eV_per_atom": -1.522, "band_gap_with_spin_orbit_eV": 0.0, "states_at_fermi_level_with_spin_orbit_per_eV_per_atom": 0.45, "dimensions_of_bonding": 3, "is_polar": false, "nearest_neighbours_Å": {"Sc–As": 2.68, "Sc–Se": 2.75, "Sc–Te": 2.95}, "neighbours": {"Sc1": "3 As at 2.70 Å, 3 Te at 2.99 Å and 3 Sc at 3.63 Å [ScAs₃Te₃ octahedron, angles 83 to 95°]", "Sc2": "2 As at 2.68 Å, 1 Se at 2.75 Å, 3 Te (1 at 2.95 and 2 at 3.01 Å) and 3 Sc (1 at 3.63 and 2 at 3.69 Å) [ScAs₂SeTe₃ octahedron, angles 83 to 96°]", "As": "6 Sc (4 at 2.68 and 2 at 2.70 Å)", "Te1": "6 Sc at 2.95 Å", "Te2": "6 Sc (2 at 2.99 and 4 at 3.01 Å)", "Se": "6 Sc at 2.75 Å"}, "lowest_mixture_of_other_formulas": [{"formula": "Sc2AsTe", "space_group": "P6_3/mmc", "share_of_atoms": 0.75, "formation_energy_eV_per_atom": -1.547, "structure_is_by_analogy": true}, {"formula": "Sc2TeSe", "space_group": "P6_3/mmc", "share_of_atoms": 0.25, "formation_energy_eV_per_atom": -1.611, "structure_is_by_analogy": true}], "energy_above_that_mixture_meV_per_atom": 36}, "structure": {"cell": {"a": 7.964, "c": 20.04}, "sites": [["Sc", "6c", 0, 0, 0.2376], ["Sc", "18h", 0.1631, 0.8369, 0.0955], ["As", "9d", 0.5, 0, 0.5], ["Te", "3a", 0, 0, 0], ["Te", "9e", 0.5, 0, 0], ["Se", "3b", 0, 0, 0.5]], "relaxed_in": "r²SCAN", "before_relaxation": {"source": "a calculated one from the Alexandria database", "space_group": "R-3m", "cell": {"a": 7.974, "c": 20.094}, "sites": [["Sc", "6c", 0, 0, 0.2377], ["Sc", "18h", 0.1638, 0.8362, 0.0955], ["As", "9d", 0.5, 0, 0.5], ["Te", "3a", 0, 0, 0], ["Te", "9e", 0.5, 0, 0], ["Se", "3b", 0, 0, 0.5]]}}, "notes_on_the_results": {"notes": ["Through its 3 As and 3 Te, Sc1 shares edges with 12 Sc, and corners with 6 Sc (Sc–As/Te–Sc 180°). Through its 2 As, 3 Te and 1 Se, Sc2 shares edges with 12 Sc, and corners with 6 Sc (Sc–As/Se/Te–Sc 180°).", "The formation energy is relative to hcp Sc (ferromagnetic in r²SCAN, unlike the real metal; the moments lower that metal by about 40 meV per Sc atom), black As (not its usual form), trigonal Te and trigonal Se.", "No lower state came from starting with parallel or opposed spins."]}, "run_times": {"relaxation_and_ground_state": ["The learned potential PET-MAD, first guess at the structure, which DFT may not use (16 atoms): 13 s on 4 vCPUs (AMD EPYC).", "r²SCAN single point, 3 runs (16 atoms): from 20 s (108 k-points, light settings) to 33 s (3×3×3 k-mesh, spin-polarised) on 4 vCPUs (Intel Xeon), summing to 76 s.", "r²SCAN single point, 9 runs: from 6 s to 18 s (both of those: 16 atoms, 108 k-points, spin-polarised, light settings) on 16 vCPUs, summing to 1.7 min.", "r²SCAN relaxation (16 atoms, 5×5×5 k-mesh, 4 steps): 8 s on 16 vCPUs (AMD EPYC).", "r²SCAN single point with band energies (16 atoms, 5×5×5 k-mesh, bands at 90 k-points): 10 s on 16 vCPUs (AMD EPYC).", "r²SCAN single point with density of states (16 atoms, 4×4×4 k-mesh, 8×8×8 k-mesh for the density of states): 7 s on 16 vCPUs (AMD EPYC).", "r²SCAN+SOC single point with density of states (16 atoms, 4×4×4 k-mesh, 8×8×8 k-mesh for the density of states): 34 s on 16 vCPUs (AMD EPYC).", "Together these used 49 vCPU-minutes."]}}